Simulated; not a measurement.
{"formula": "Bi2WO6", "space_group": "Pca2_1", "property": "lattice thermal conductivity", "of": {"temperature_K": 600}, "method": {"name": "the phonons' Boltzmann equation with three-phonon, four-phonon and isotope scattering, and wave-like tunnelling between branches, on forces from r²SCAN", "program": "The DFT code, phono3py 4.13 and FourPhonon 1.3, with our own scripts for the force constants", "known_error": "In our tests near 300 K, some in PBEsol, crystals that were too anharmonic for this method or had imaginary modes came out at 0.3 to 4 times the measured value."}, "notes": ["An element's sites are numbered in the order in which the structure lists them.", "Wavevectors q are in the reciprocal axes of the conventional cell.", "The vibrations are calculated without spin–orbit coupling, which can shift them with such heavy atoms."], "caution": "Some of these results are doubtful; see the notes after them.", "values": {"conductivity_W_per_m_K": null}, "structure": {"cell": {"a": 5.48, "b": 16.569, "c": 5.5}, "sites": [["Bi", "4a", 0.0228, 0.0768, 0], ["Bi", "4a", 0.0242, 0.5768, 0.4917], ["W", "4a", -0.0042, 0.7503, 0.0297], ["O", "4a", 0.0701, 0.1422, 0.6092], ["O", "4a", 0.0755, 0.643, 0.0977], ["O", "4a", 0.2149, 0.7694, 0.7952], ["O", "4a", 0.2283, 0.2688, 0.8498], ["O", "4a", 0.2356, 1.0003, 0.2863], ["O", "4a", 0.2352, 0.5005, 0.7766]], "relaxed_in": "r²SCAN", "starting_structure": "a measured one from the Crystallography Open Database"}, "ground_state": {"method": "r²SCAN", "program": "dft", "energy_above_hull_meV_per_atom": 0, "magnetic_order": "none"}, "notes_on_the_results": {"notes": ["The conductivity isn't settled, since at 600 K the calculated widths of its phonons are on average 8.6% of their frequencies, and we trust this perturbation theory only up to 8%. The fitted force constants give no imaginary phonon.", "The solution itself came to 1.46 W/(m K), as a mean over directions. That and the figures below may be far off, and count as no values. In our tests, crystals that were too anharmonic mostly came out at 0.4 to 0.9 times their measured conductivities, but CuI at 4 times. The force constants were fitted to the forces in 70 randomly displaced supercells, with Born charges found by perturbation theory with r²SCAN.", "By direction, the solution came to 1.63 W/(m K) along a, 0.96 along b and 1.79 along c.", "The heat capacity is 2.78 MJ/(m³ K). In displacements as large as classical thermal motion's, the cubic forces are 19% of the harmonic ones. The strongest bonds set that figure, which says little of a loosely held atom. Over all the modes, most of which carry little heat, the phonons' widths are on average 8.6% of their frequencies. Four-phonon collisions make 20% of the scattering of those that carry the heat.", "Half of the heat is carried by phonons below 101 cm⁻¹, and nine tenths below 740, in a spectrum that reaches 982. Half is carried by free paths of over 0.96 nm, in modes that hold 5.2% of the heat capacity. Half is carried by phonons that are faster than 2.1 km/s, and half by those that live longer than 0.69 ps. These medians follow whichever modes still carry the heat, so more scattering can raise them.", "By frequency, in steps of 100 cm⁻¹ from zero, the shares of the heat are 50, 12, 10, 8, 4, 2, 2, 4 and 4%, with 3% above 900. By branch, counted from the lowest at each wavevector, the first 6 carry 11, 14, 9, 2, 6 and 1%, and the other 102 together 57%.", "These are the 8 modes with the largest shares of the heat on this mesh of 147 wavevectors, each with its number of equivalent wavevectors, its frequency, speed and lifetime, and their joint share: branch 3 at q = (0, 0, 1/7), ×2, 35 cm⁻¹, 4.0 km/s, 5.0 ps, 2.7%; branch 2 at q = (1/7, 0, 1/7), ×4, 30 cm⁻¹, 2.1 km/s, 11 ps, 2.6%; branch 2 at q = (0, 1/3, 1/7), ×4, 24 cm⁻¹, 2.0 km/s, 9.3 ps, 2.1%; branch 3 at q = (0, 1/3, 0), ×2, 22 cm⁻¹, 3.0 km/s, 8.7 ps, 1.9%; branch 1 at q = (1/7, 0, 0), ×2, 23 cm⁻¹, 2.4 km/s, 9.7 ps, 1.8%; branch 2 at q = (1/7, 0, 0), ×2, 23 cm⁻¹, 2.4 km/s, 8.7 ps, 1.6%; branch 2 at q = (1/7, 1/3, 1/7), ×8, 34 cm⁻¹, 2.0 km/s, 4.1 ps, 1.5%; branch 1 at q = (1/7, 1/3, 1/7), ×8, 29 cm⁻¹, 1.9 km/s, 4.2 ps, 1.5%. The modes nearest Γ also stand for the longer waves that the mesh misses, so their shares, and those of the lowest frequencies, depend on the mesh. The four-phonon rates are sampled at random, so the lifetime and share of a mode that is scattered mostly that way can be far off.", "It would be 13% higher without four-phonon scattering, the same with one isotope of each element, and the same by relaxation times, which treat every collision as resisting the flow. Tunnelling between modes gives 52% of it, or 0.76 W/(m K), which is left out of the shares of the heat above. Our own correction for the longest sound waves, which phono3py's mesh samples poorly, gives 5% of the conductivity. In grains of 100 nm, whose walls scatter every phonon, it is 1.42 W/(m K), or 97% as much. Of the heat in those grains, tunnelling aside, half is carried below 116 cm⁻¹ and nine tenths below 745, and the lowest three branches carry 30%. With the bulk crystal's tunnelling, the conductivity within such a grain is 1.58 W/(m K) along a, 0.93 along b and 1.75 along c. Tunnelling isn't calculated again for the mean values without four-phonon scattering, with one isotope of each element and in grains, but is held at 0.76 W/(m K).", "By the fitted force constants, the lowest optical mode at Γ is 36 cm⁻¹, moving the atoms mostly along c, with 88% of its kinetic energy on Bi (44% on Bi1 and 44% on Bi2); and the lowest mode of the waves that double the cell, at q = (0, 1/2, 0), is 22 cm⁻¹, moving the atoms mostly along c, with 66% of its kinetic energy on Bi (65% on Bi1), 22% on W and 12% on O. Under 40 cm⁻¹ the fit can be off by tens of cm⁻¹, and can hide a weak instability.", "At 600 K its phonons are strongly damped. Heat then also shifts their frequencies, which is left out, and can change the value by a third or more.", "A separate calculation of its harmonic spectrum, by frozen waves, found no imaginary mode at its own wavevectors.", "The remaining notes are on the crystal's structure and ground state.", "Without spin–orbit coupling, a wide gap in r²SCAN of an oxide of Bi is typically within about 10% of the measured edge of absorption."]}, "run_times": {"this_property": ["Drawing of randomly displaced supercells: 5 s on 4 vCPUs (Intel Xeon).", "r²SCAN single point, 74 runs: from 12 s (108 atoms, 2 k-points) to 58 s (180 atoms, 4 k-points) on 16 vCPUs (AMD EPYC), summing to 34 min.", "r²SCAN DFPT permittivity and Born charges with their ground state (36 atoms, 32 k-points, further k-points of its own for the field's response): 5 s on one H100 GPU.", "phono3py and FourPhonon, phonon Boltzmann transport with three-phonon scattering and randomly sampled four-phonon processes, after a fit of force constants to given forces (36 atoms, 147 three-phonon q-points): 11 min on 16 vCPUs (AMD EPYC).", "Together these used 12 vCPU-hours and 5 s of an H100."]}}